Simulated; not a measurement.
{"formula": "LiMgPd4Sn2", "space_group": "R-3m", "property": "Bader charges", "method": {"name": "r²SCAN, with Bader's analysis of the density", "program": "our DFT code", "known_error": "In our tests on over 100 crystals, our DFT code's and VASP's mean charges of an element differed by 0.01 e in the median, and by about 0.3 e at most, in perchlorates, where our DFT code's match a calculation with all the electrons."}, "notes": ["Sites are numbered by element in the order of the structure's list, and are given only where an element's atoms differ by 0.05 e or more.", "A Bader charge is not an oxidation state: in a salt it's usually smaller, and in an alloy it also counts how the atoms share the space.", "Our own script averages the atoms' charges, and gives any maximum of the density on a bond between two like atoms of a non-metal or metalloid to those atoms.", "Electrons between the atoms, as in an electride, count as an atom's unless the density has a maximum there.", "The values leave out spin–orbit coupling."], "structure": {"cell": {"a": 4.507, "c": 22.114}, "sites": [["Li", "3a", 0, 0, 0], ["Mg", "3b", 0, 0, 0.5], ["Pd", "6c", 0, 0, 0.1259], ["Pd", "6c", 0, 0, 0.3761], ["Sn", "6c", 0, 0, 0.2527]], "relaxed_in": "r²SCAN", "starting_structure": "a calculated one from the Alexandria database"}, "values": {"mean_charges_e": {"Li": 0.86, "Mg": 1.61, "Pd": -0.83, "Sn": 0.43}, "charges_of_unlike_sites_e": {"Pd1": -0.89, "Pd2": -0.77}, "mean_basin_volumes_Å3": {"Li": 3.4, "Mg": 5.4, "Pd": 20.9, "Sn": 18.6}}, "ground_state": {"method": "r²SCAN", "program": "our DFT code", "energy_above_hull_meV_per_atom": 0, "magnetic_order": "none"}, "run_times": {"this_property": ["Our DFT code, r²SCAN single point with Bader charges (8 atoms, 864 k-points): 26 s on 4 vCPUs (Intel Xeon)."]}}